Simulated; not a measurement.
{"formula": "YMg3", "space_group": "P6_3/mmc", "property": "Bader charges", "method": {"name": "r²SCAN, with Bader's analysis of the density", "program": "our DFT code", "known_error": "In our tests on over 100 crystals, our DFT code's and VASP's mean charges of an element differed by 0.01 e in the median, and by about 0.3 e at most, in perchlorates, where our DFT code's match a calculation with all the electrons."}, "notes": ["A Bader charge is not an oxidation state: in a salt it's usually smaller, and in an alloy it also counts how the atoms share the space.", "Our own script averages the atoms' charges, and gives any maximum of the density on a bond between two like atoms of a non-metal or metalloid to those atoms.", "Electrons between the atoms, as in an electride, count as an atom's unless the density has a maximum there."], "structure": {"cell": {"a": 6.694, "c": 5.166}, "sites": [["Y", "2c", "1/3", "2/3", 0.25], ["Mg", "6h", 0.8383, 0.6766, 0.25]], "relaxed_in": "r²SCAN", "starting_structure": "a calculated one from the Alexandria database"}, "values": {"mean_charges_e": {"Y": 1.03, "Mg": -0.34}, "mean_basin_volumes_Å3": {"Y": 23.1, "Mg": 25.7}}, "ground_state": {"method": "r²SCAN", "program": "our DFT code", "energy_above_hull_meV_per_atom": 9, "magnetic_order": "none"}, "notes_on_the_results": {"notes": ["The remaining notes are on the crystal's structure and ground state.", "The crystal's relaxation began in space group Cmcm with 8 atoms in the primitive cell, and ended within 0.03 Å of the higher symmetry of space group P6_3/mmc.", "The crystal lies 9 meV per atom above another structure of this formula, one from the Materials Project in space group Fm-3m."]}, "run_times": {"this_property": ["Our DFT code, r²SCAN single point with Bader charges (8 atoms, 420 k-points): 18 s on 4 vCPUs (AMD EPYC)."]}}